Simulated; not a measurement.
{"formula": "Ba2SmInSe5", "space_group": "Cmc2_1", "property": "relaxed structure and ground state", "method": {"name": "vdW-DF2", "program": "VASP 6.6.1", "in_general": "The crystal is relaxed with density functional theory in VASP, a plane-wave PAW code, using vdW-DF2, a nonlocal van der Waals functional, with spin. DFT starts from a learned potential's guess (PET-MAD or PET-OMat) where that lies near the starting structure, and from the starting structure too where the guess goes far. A few collinear magnetic orders are tried wherever a moment survives, and the relaxation keeps the starting symmetry unless such an order lowers it. All this is at 0 K, for perfectly ordered crystals, without zero-point energy, spin–orbit coupling or a Hubbard U. VASP gives the energies, forces and stresses, and our own optimiser moves the atoms and the cell, with the stress corrected for the finite cutoff.", "caveats": ["Sm's empty 4f level may really lie below the conduction band, and narrow the gap.", "Holding 4f in the core can leave false steps in formation energy against La and Lu, which keep it in the valence. We haven't measured them in vdW-DF2. A frozen 4f shell overstates the lanthanides' contraction. In our r²SCAN tests against measured cells, insulators' volumes were typically 2% too large with Pr or Nd and 1 to 2% too small with Dy to Tm, against 0.5% too large with Y, La or Lu.", "Our PAW files hold the 4f electrons of Sm in the core, as those of a trivalent ion, so its 4f moments and levels are left out unless a method treats that shell by name."]}, "notes": ["Sm is calculated as trivalent, with its 4f electrons held in the core, so their moment and levels are left out."], "structure": {"cell": {"a": 4.435, "b": 19.728, "c": 13.782}, "sites": [["Ba", "4a", 0, 0.1166, 0], ["Ba", "4a", 0, 0.1319, 0.3657], ["Sm", "4a", 0, 0.2109, 0.6615], ["In", "4a", 0, 0.4488, 0.2439], ["Se", "4a", 0, 0.0484, 0.6291], ["Se", "4a", 0, 0.2901, 0.0183], ["Se", "4a", 0, 0.3147, 0.3126], ["Se", "4a", 0, 0.3558, 0.6797], ["Se", "4a", 0, 0.4945, 0.9151]], "relaxed_in": "vdW-DF2", "starting_structure": "a measured one from the Crystallography Open Database", "before_relaxation": {"space_group": "Cmc2_1", "cell": {"a": 4.287, "b": 18.805, "c": 13.25}, "sites": [["Ba", "4a", 0, 0.1162, 0], ["Ba", "4a", 0, 0.1312, 0.3675], ["Sm", "4a", 0, 0.2108, 0.6642], ["In", "4a", 0, 0.4486, 0.2447], ["Se", "4a", 0, 0.0481, 0.6324], ["Se", "4a", 0, 0.291, 0.0208], ["Se", "4a", 0, 0.3143, 0.3153], ["Se", "4a", 0, 0.3588, 0.6814], ["Se", "4a", 0, 0.4948, 0.9163]]}}, "values": {"volume_Å3_per_atom": 33.5, "density_g_per_cm3": 5.15, "formation_energy_eV_per_atom": -1.717, "band_gap_eV": 0.81, "least_direct_gap_eV": 0.81, "magnetic_order_without_4f_moments": "none"}, "measured": ["Measured at 153 K: a = 4.287 Å, b = 18.805 Å and c = 13.250 Å (Yin et al., Inorganic Chemistry, 2012; COD 4329520). The relaxed volume is 12.9% larger. In the measured cell, the relaxed fractional coordinates put every atom within 0.06 Å of its measured place."], "notes_on_the_results": {"notes": ["Relaxed Ba₂SmInSe₅: space group Cmc2_1, 18 atoms in the primitive cell, 33.50 Å³ per atom, 5.15 g/cm³", "Neighbours: Ba1 and Ba2 have 8 Se at 3.37 to 3.99 Å. Sm has 6 Se at 2.87 to 3.24 Å [SmSe₆ octahedron, uneven bonds, angles 84 to 97°]. In has 4 Se (1 at 2.61, 2 at 2.72 and 1 at 2.81 Å) [InSe₄, with angles of 96, 102, 109 and 121°]. Se1 has 2 In at 2.72 Å (109° apart), 1 Sm at 3.24 Å and 2 Ba at 3.71 and 3.99 Å. Se2 has 2 Sm at 2.97 Å (97° apart) and 3 Ba (2 at 3.42 and 1 at 3.43 Å). Se3 has 1 In at 2.81 Å, 2 Sm at 3.08 Å and 3 Ba (2 at 3.66 and 1 at 3.68 Å). Se4 has 1 Sm at 2.87 Å and 4 Ba (2 at 3.37 and 2 at 3.40 Å). Se5 has 1 In at 2.61 Å and 4 Ba (2 at 3.41 and 2 at 3.48 Å).", "Formation energy: −1.717 eV per atom, from bcc Ba (space group Im-3m), rhombohedral Sm (space group R-3m), tetragonal In (space group I4/mmm) and trigonal Se (space group P3_121).", "Holding 4f in the core can leave false steps in formation energy against La and Lu, which keep it in the valence. We haven't measured them in vdW-DF2. A frozen 4f shell overstates the lanthanides' contraction. In our r²SCAN tests against measured cells, insulators' volumes were typically 2% too large with Pr or Nd and 1 to 2% too small with Dy to Tm, against 0.5% too large with Y, La or Lu. Sm's empty 4f level may really lie below the conduction band, and narrow the gap.", "Magnetism: no moments survive from a start with parallel spins. Sm's 4f moment is left out, since its 4f electrons are held in the core.", "Band gap (vdW-DF2): 0.81 eV, direct, at Γ."]}, "run_times": {"this_calculation": ["The learned potential PET-OMat, first guess at the structure, which DFT may not use (18 atoms): 9 s on 4 vCPUs (AMD EPYC).", "VASP, vdW-DF2 single point, 3 runs (18 atoms): from 96 s (10 k-points, spin-polarised, light settings) to 3.6 min (80 k-points) on 32 vCPUs, summing to 7.5 min.", "The learned potential PET-OMat, finite-difference Hessian to precondition DFT's relaxation (18 atoms): 9 s on 4 vCPUs (Intel Xeon).", "VASP, vdW-DF2 relaxation (18 atoms, 20 k-points, 4 steps): 5.8 min on 32 vCPUs (AMD EPYC).", "VASP, vdW-DF2 single point with band energies (18 atoms, 40 k-points, bands at 82 k-points): 11 min on 32 vCPUs (AMD EPYC).", "Together these used 13 vCPU-hours."]}}